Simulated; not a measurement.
{"formula": "ScNiC2", "space_group": "P4/nmm", "property": "Bader charges", "method": {"name": "r²SCAN, with Bader's analysis of the density", "program": "our DFT code", "known_error": "In our tests on over 100 crystals, our DFT code's and VASP's mean charges of an element differed by 0.01 e in the median, and by about 0.3 e at most, in perchlorates, where our DFT code's match a calculation with all the electrons."}, "notes": ["Sites are numbered by element in the order of the structure's list, and are given only where an element's atoms differ by 0.05 e or more.", "A Bader charge is not an oxidation state: in a salt it's usually smaller, and in an alloy it also counts how the atoms share the space.", "Our own script averages the atoms' charges, and gives any maximum of the density on a bond between two like atoms of a non-metal or metalloid to those atoms.", "Electrons between the atoms, as in an electride, count as an atom's unless the density has a maximum there.", "The remaining notes are on the crystal's structure and ground state.", "A real form can lie above another if it is made at high pressure or temperature. DFT can also misrank two forms, as r²SCAN puts rutile above anatase, and hcp Co above bcc."], "caution": "The crystal's structure or ground state is in some doubt; see the notes after the results.", "values": {"mean_charges_e": {"Sc": 1.75, "Ni": 0.26, "C": -1.01}, "charges_of_unlike_sites_e": {"C1": -1.21, "C2": -0.8}, "mean_basin_volumes_Å3": {"Sc": 9.4, "Ni": 10.2, "C": 10.6}}, "structure": {"origin_choice": 2, "cell": {"a": 3.347, "c": 7.257}, "sites": [["Sc", "2c", 0.25, 0.25, 0.343], ["Ni", "2a", 0.75, 0.25, 0], ["C", "2c", 0.25, 0.25, 0.6467], ["C", "2c", 0.25, 0.25, 0.8355]], "relaxed_in": "r²SCAN", "starting_structure": "a calculated one from the Materials Project"}, "ground_state": {"method": "r²SCAN", "program": "our DFT code", "energy_above_hull_meV_per_atom": 19, "magnetic_order": "none"}, "notes_on_the_results": {"notes": ["The remaining notes are on the crystal's structure and ground state.", "The crystal lies 19 meV per atom above another structure of this formula, one built by analogy with a form of LuNiC₂, in space group Amm2."]}, "run_times": {"this_property": ["Our DFT code, r²SCAN single point with Bader charges (8 atoms, 1,152 k-points): 18 s on 4 vCPUs (Intel Xeon)."]}}